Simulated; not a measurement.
{"formula": "Ca9O2F14", "space_group": "P-3", "property": "effective masses", "method": {"name": "r²SCAN without spin–orbit coupling or phonons, as the bare bands' conductivity masses, averaged over each edge's carriers at 300 K", "program": "The DFT code and BoltzTraP2 26.3.1", "known_error": "We have no test on bands as narrow as its holes', whose masses depend strongly on the functional, and whose real carriers often hop as small polarons, while in our tests the electrons' masses of 12 semiconductors were 8% off HSE06's."}, "notes": ["A carrier's mass is the harmonic mean over directions.", "The distance to the next band is the least at one k-point, among the states within 0.1 eV of the edge.", "Values are capped at 50 mₑ. A heavier mass is only rough, and the interpolation's noise can make it far too light.", "The remaining notes are on the crystal's structure and ground state.", "The gap of a halide in r²SCAN is typically 25 to 35% too narrow, by our tests."], "values": {"electron_mass_mₑ": 0.63, "electron_masses_by_direction_mₑ": {"in the ab plane": 0.62, "along c": 0.64}, "electron_density_of_states_mass_mₑ": 0.62, "effective_density_of_conduction_states_at_300_K_per_cm3": 1.2e+19, "conduction_bottom_at": "Γ", "distance_to_the_next_conduction_band_eV": 0.95, "hole_mass_mₑ": 26, "hole_masses_by_direction_mₑ": {"in the ab plane": 18, "along c": "over 50"}, "hole_density_of_states_mass_mₑ": 24, "effective_density_of_valence_states_at_300_K_per_cm3": 3e+21, "valence_top_at": "Γ", "distance_to_the_next_valence_band_eV": 0.0}, "structure": {"cell": {"a": 6.71, "c": 9.316}, "sites": [["Ca", "1a", 0, 0, 0], ["Ca", "2d", "1/3", "2/3", 0.0259], ["Ca", "6g", 0.0464, 0.3489, 0.3385], ["O", "2d", "1/3", "2/3", 0.2572], ["F", "2c", 0, 0, 0.2553], ["F", "6g", 0.043, 0.6878, 0.9088], ["F", "6g", 0.0613, 0.3761, 0.5901]], "relaxed_in": "r²SCAN", "starting_structure": "a calculated one from the Alexandria database"}, "ground_state": {"method": "r²SCAN", "program": "dft", "energy_above_hull_meV_per_atom": 44, "magnetic_order": "none"}, "notes_on_the_results": {"notes": ["Holes, whose edge lies at Γ: 18.2 mₑ in the ab plane and 210 along c, with a harmonic mean of 26.2. Their density-of-states mass, with all bands and valleys, is 24.0 mₑ. Two bands meet at the edge, to within 5 meV."]}, "run_times": {"this_property": ["r²SCAN single point with band energies, 5 runs (25 atoms, 24 k-points): from 10 s (bands at 30 k-points) to 44 s (bands at 320 k-points) on 16 vCPUs (AMD EPYC), summing to 1.8 min.", "BoltzTraP2, band interpolation and Boltzmann transport (25 atoms, 7 bands, 165 irreducible k-points): 6 s on 4 vCPUs (AMD EPYC).", "Together these used 29 vCPU-minutes."]}}